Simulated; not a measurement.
{"formula": "CsCeCdS3", "space_group": "Cmcm", "property": "Bader charges", "method": {"name": "r²SCAN+rVV10, with Bader's analysis of the density", "program": "our DFT code", "known_error": "In our tests on over 100 crystals, our DFT code's and VASP's mean charges of an element differed by 0.01 e in the median, and by about 0.3 e at most, in perchlorates, where our DFT code's match a calculation with all the electrons."}, "notes": ["A Bader charge is not an oxidation state: in a salt it's usually smaller, and in an alloy it also counts how the atoms share the space.", "Our own script averages the atoms' charges, and gives any maximum of the density on a bond between two like atoms of a non-metal or metalloid to those atoms.", "The remaining notes are on the crystal's structure and ground state.", "r²SCAN leaves the 4f electron of trivalent Ce at the Fermi level, which can make an insulator a metal. A partly filled 4f shell has several states in r²SCAN, and a calculation can end in one that is up to 0.1 eV per atom above the lowest.", "r²SCAN+rVV10 can choose the wrong magnetic order, or give one to a crystal that really has none."], "caution": "The crystal's structure or ground state is in some doubt; see the notes after the results.", "structure": {"cell": {"a": 4.269, "b": 15.203, "c": 11.074}, "sites": [["Cs", "4c", 0, 0.2603, 0.25], ["Ce", "4a", 0, 0, 0], ["Cd", "4c", 0, 0.5414, 0.25], ["S", "4c", 0, 0.9439, 0.25], ["S", "8f", 0, 0.3795, 0.5533]], "relaxed_in": "r²SCAN+rVV10", "starting_structure": "a calculated one from the Open Quantum Materials Database"}, "values": {"mean_charges_e": {"Cs": 0.83, "Ce": 1.87, "Cd": 0.78, "S": -1.16}, "mean_basin_volumes_Å3": {"Cs": 38.2, "Ce": 20.3, "Cd": 19.1, "S": 34.0}}, "ground_state": {"method": "r²SCAN+rVV10", "program": "our DFT code", "energy_above_hull_meV_per_atom": 0, "magnetic_order": "antiferromagnetic"}, "notes_on_the_results": {"notes": ["The remaining notes are on the crystal's structure and ground state.", "Beside the open 4f shell of trivalent Ce, the gap in r²SCAN+rVV10 usually opens at the 4f levels, and one of this size was typically a third of HSE06's in our tests."]}, "run_times": {"this_property": ["Our DFT code, r²SCAN+rVV10 single point with Bader charges (24 atoms, 72 k-points, spin-polarised): 2.2 min on 16 vCPUs (Intel Xeon)."]}}